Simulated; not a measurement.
{"formula": "C20H11Br2NO2", "space_group": "P-1", "property": "relaxed structure and formation energy", "method": {"name": "r²SCAN+rVV10", "program": "dft", "known_error": "On molecular and organic crystals with hydrogen in our tests, none with a Hubbard U, it put 14 formation energies 0.1 eV per atom below their measured enthalpies, and made volumes 5% too small, on average. Its competing phases and elements may have used any of our builds. Put on one zero, their energies agreed within 0.13 meV per atom in nine of ten, but about one magnetic run in fifty ended in another state."}, "notes": ["The hull is built from a list of measured and predicted phases of these elements, in the same method. Most of those were relaxed by a learned potential and then loosely by DFT, which in a few left the potential's cell as it was.", "The formation energy leaves out zero-point energy, which matters with so much hydrogen.", "The cohesive energy is relative to free atoms, and not to free molecules.", "An organic compound can lie far above the hull and still keep, since its bonds change only over high barriers.", "The groups are judged by their atoms' distances, and leave out bonds to metals.", "A label such as C1 counts that element's sites, in the structure's order.", "The formation energy is relative to graphite, H₂ molecules, O₂ molecules, N₂ molecules and solid Br₂.", "Our list of phases has no other structure of this formula, so none was compared."], "caution": "Some of these results are doubtful; see the notes after them.", "structure": {"cell": {"a": 9.077, "b": 9.661, "c": 11.008, "alpha": 67.58, "beta": 80.09, "gamma": 63.1}, "sites": [["C", "2i", 0.0235, 0.4214, 0.3573], ["C", "2i", 0.0505, 0.2679, 0.4571], ["C", "2i", 0.078, 0.9666, 0.6551], ["C", "2i", 0.0664, 0.895, 0.3572], ["C", "2i", 0.0856, 0.7412, 0.4557], ["C", "2i", 0.1281, 0.4405, 0.65], ["C", "2i", 0.1573, 0.4295, 0.2598], ["C", "2i", 0.163, 0.2776, 0.7397], ["C", "2i", 0.1997, 0.1216, 0.4752], ["C", "2i", 0.2123, 0.9759, 0.5709], ["C", "2i", 0.2147, 0.4959, 0.0352], ["C", "2i", 0.2542, 0.466, 0.5568], ["C", "2i", 0.2587, 0.6258, 0.9664], ["C", "2i", 0.2888, 0.3547, 0.0003], ["C", "2i", 0.314, 0.1503, 0.7399], ["C", "2i", 0.3718, 0.617, 0.8641], ["C", "2i", 0.4025, 0.3434, 0.8989], ["C", "2i", 0.4111, 0.331, 0.5632], ["C", "2i", 0.4403, 0.1775, 0.6526], ["C", "2i", 0.4427, 0.4757, 0.8301], ["H", "2i", 0.0901, 0.849, 0.7287], ["H", "2i", 0.0689, 0.2541, 0.8076], ["H", "2i", 0.1726, 0.8965, 0.2949], ["H", "2i", 0.3045, 0.1276, 0.4136], ["H", "2i", 0.3275, 0.8658, 0.5826], ["H", "2i", 0.338, 0.0269, 0.8089], ["H", "2i", 0.4077, 0.7175, 0.8137], ["H", "2i", 0.4593, 0.2321, 0.8743], ["H", "2i", 0.4395, 0.9246, 0.3424], ["H", "2i", 0.4669, 0.5333, 0.2483], ["H", "2i", 0.5052, 0.3558, 0.4956], ["O", "2i", 0.0971, 0.5069, 0.1333], ["O", "2i", 0.302, 0.3705, 0.2833], ["N", "2i", 0.2321, 0.612, 0.4641], ["Br", "2i", 0.1658, 0.8163, 0.0152], ["Br", "2i", 0.2331, 0.175, 0.0945]], "relaxed_in": "r²SCAN+rVV10", "before_relaxation": {"source": "a measured one from the Crystallography Open Database", "space_group": "P-1", "cell": {"a": 9.385, "b": 9.84, "c": 11.246, "alpha": 66.22, "beta": 77.23, "gamma": 61.85}, "sites": [["C", "2i", 0.0134, 0.4284, 0.3569], ["C", "2i", 0.0373, 0.2774, 0.4561], ["C", "2i", 0.0618, 0.9812, 0.6551], ["C", "2i", 0.0791, 0.883, 0.3572], ["C", "2i", 0.0968, 0.731, 0.4568], ["C", "2i", 0.1341, 0.4345, 0.6502], ["C", "2i", 0.1483, 0.436, 0.259], ["C", "2i", 0.1682, 0.2719, 0.7408], ["C", "2i", 0.1835, 0.1307, 0.4748], ["C", "2i", 0.1938, 0.9899, 0.5703], ["C", "2i", 0.2151, 0.4932, 0.0362], ["C", "2i", 0.2605, 0.4575, 0.5579], ["C", "2i", 0.2601, 0.6203, 0.9687], ["C", "2i", 0.2861, 0.3557, 0.0008], ["C", "2i", 0.3136, 0.1473, 0.7406], ["C", "2i", 0.3719, 0.6116, 0.8667], ["C", "2i", 0.3988, 0.3458, 0.898], ["C", "2i", 0.4138, 0.3225, 0.5639], ["C", "2i", 0.4402, 0.1724, 0.6523], ["C", "2i", 0.4397, 0.4743, 0.8312], ["H", "2i", 0.0713, 0.8819, 0.7198], ["H", "2i", 0.0881, 0.2526, 0.8009], ["H", "2i", 0.1658, 0.889, 0.2997], ["H", "2i", 0.2732, 0.1324, 0.4199], ["H", "2i", 0.2909, 0.8959, 0.5805], ["H", "2i", 0.3321, 0.0423, 0.7992], ["H", "2i", 0.4016, 0.6976, 0.8219], ["H", "2i", 0.4463, 0.2527, 0.8746], ["H", "2i", 0.4584, 0.915, 0.3444], ["H", "2i", 0.486, 0.5311, 0.2388], ["H", "2i", 0.4971, 0.3378, 0.5061], ["O", "2i", 0.0956, 0.5041, 0.1351], ["O", "2i", 0.2854, 0.3846, 0.2809], ["N", "2i", 0.2415, 0.6024, 0.4647], ["Br", "2i", 0.1679, 0.8077, 0.017], ["Br", "2i", 0.2297, 0.1795, 0.0939]]}}, "values": {"formation_energy_eV_per_atom": -0.034, "energy_above_hull_meV_per_atom": 290, "cohesive_energy_eV_per_atom": 5.4, "band_gap_eV": 1.91, "gap_is_direct": false, "least_direct_gap_eV": 1.98, "density_g_per_cm3": 1.91, "volume_Å3_per_atom": 11.05, "magnetic_order": "none", "covalent_groups_of_non_metals_per_formula_unit": {"C20H11Br2NO2": 1}, "dimensions_of_bonding": 0, "is_polar": false, "nearest_neighbours_Å": {"C–H": 1.08, "C–O": 1.2, "C–N": 1.34, "C–C": 1.36, "C–Br": 1.89}, "neighbours": {"C1, C2 and C6": "3 C at 1.41 to 1.48 Å", "C3, C4, C8, C9, C10, C15, C16, C17, C18, C19 and C20": "1 H at 1.08 Å and 2 C at 1.36 to 1.42 Å (C–C–C 119 to 121°)", "C5 and C12": "1 N at 1.34 Å and 2 C at 1.42 to 1.44 Å", "C7": "2 O at 1.20 and 1.38 Å and 1 C at 1.48 Å", "C11": "1 O at 1.38 Å and 2 C at 1.39 Å", "C13 and C14": "2 C at 1.38 to 1.39 Å (121° apart) and 1 Br at 1.89 Å", "H1, H2, H3, H4, H5, H6, H7, H8, H9, H10 and H11": "1 C at 1.08 Å", "O1": "2 C at 1.38 Å (116° apart)", "O2": "1 C at 1.20 Å", "N": "2 C at 1.34 Å (119° apart)", "Br1 and Br2": "1 C at 1.89 Å"}, "lowest_mixture_of_other_formulas": [{"formula": "C", "share_of_atoms": 0.542}, {"formula": "NH4Br", "space_group": "P-43m", "share_of_atoms": 0.167, "formation_energy_eV_per_atom": -0.6, "structure_is_from": "the Materials Project"}, {"formula": "(H3O)Br·2H2O", "space_group": "Cc", "share_of_atoms": 0.153, "formation_energy_eV_per_atom": -0.978, "structure_is_from": "the Materials Project"}, {"formula": "CH4", "space_group": "I-43m", "share_of_atoms": 0.069, "formation_energy_eV_per_atom": -0.258, "structure_is_from": "the Materials Project"}, {"formula": "(H3O)Br", "space_group": "R3m", "share_of_atoms": 0.069, "formation_energy_eV_per_atom": -0.827, "structure_is_from": "the Materials Project"}], "energy_above_that_mixture_meV_per_atom": 290}, "measured": ["Measured at 290 K: a = 9.385 Å, b = 9.840 Å, c = 11.246 Å, α = 66.22°, β = 77.23° and γ = 61.85° (Acta Crystallographica E, 2005; COD 2206946). The relaxed volume is 5.0% smaller. In the measured cell, the relaxed fractional coordinates put every atom but H within 0.17 Å of its measured place, and every H within 0.33 Å. A measured place of H is often rough, above all where it was found with X-rays, which hardly see H and put it too near the atom that it is bonded to."], "notes_on_the_results": {"notes": ["DFT reaches this structure both by itself and after a learned potential has taken the relaxation's first steps. No distortion of lower symmetry was looked for, except any that an order of spins or orbitals brings, so the crystal may be unstable against one.", "The strongest bonds, judged by their lengths, form separate C₂₀H₁₁O₂NBr₂ groups, and the shortest contact between those is H–H at 2.15 Å. Between atoms other than H it is C–O at 3.14 Å.", "No moments survive from a start with parallel spins.", "The band gap is indirect, from the zone-boundary point k = (0, 0, 0.5) to the zone-boundary point k = (0.5, 0.5, 0.5). The least direct gap lies at the zone-boundary point k = (0.5, 0.5, 0.5). Here k is in the reciprocal axes of the conventional cell.", "In our tests on crystals of molecules, so narrow a gap in r²SCAN+rVV10 was typically 25 to 40% narrower than HSE06's, which may itself be too narrow."]}, "run_times": {"relaxation_and_ground_state": ["The learned potential PET-MAD, first guess at the structure, which DFT may not use (72 atoms): 56 s on 4 vCPUs (AMD EPYC).", "r²SCAN+rVV10 single point, 2 runs (72 atoms, 12 k-points, spin-polarised): 38 to 44 s each on 16 vCPUs (Intel Xeon).", "r²SCAN+rVV10 relaxation, 4 runs (72 atoms): from 18 s (12 k-points, 2 steps) to 71 s (8 k-points, 17 steps) on 16 vCPUs (Intel Xeon), summing to 3.1 min.", "r²SCAN+rVV10 single point with band energies, 2 runs (72 atoms, 12 k-points): 57 s (bands at 52 k-points) and 73 s (bands at 66 k-points) on 16 vCPUs (Intel Xeon).", "Together these used 1.8 vCPU-hours."]}}